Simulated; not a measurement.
{"formula": "V2CrAl", "space_group": "P4/mmm", "property": "magnetocrystalline anisotropy and orbital moments", "method": {"name": "r²SCAN with spin–orbit coupling, in the projected form, by second variation, summed by tetrahedra", "program": "dft", "known_error": "On 20 ferromagnetic metals in our tests, given their measured structures and orders, it had the measured easy direction for 16 and the anisotropy constant within a factor of two for 10, but another order can reverse its sign. r²SCAN has no unique form for spins that can tilt. On 60 random magnets with small cells, in the DFT code but with smearing, older PAW data and coarser k-meshes, the spin–orbit part in its multicollinear form, which we trust less, differed from the projected form's by a median of 21%, and had the other sign for 6. In the projected form, second variation came within 10% of self-consistent runs for 56 of the 58 of those that had both."}, "notes": ["In the calculated order, spins are opposed in all of the Cr–V pairs at 2.56 Å and in none of the V–V pairs at 2.69 Å. The real crystal's pattern can be another.", "The anisotropy is for 0 K, and includes the dipolar energy. We haven't tested the orbital moments against measurements.", "The remaining notes are on the crystal's structure and ground state.", "r²SCAN puts the magnetic metals Cr, Fe and Co too low in energy beside many of their compounds, so one that has been made can seem unstable, most of all where that element is among its competing phases.", "r²SCAN can give a metal moments that are too large, or that the real one lacks, and can choose the wrong order.", "r²SCAN's large moments on V made several metals' volumes over 5% too large in our tests."], "structure": {"cell": {"a": 3.085, "c": 5.811}, "sites": [["V", "2g", 0, 0, 0.2311], ["Cr", "1c", 0.5, 0.5, 0], ["Al", "1d", 0.5, 0.5, 0.5]], "relaxed_in": "r²SCAN", "starting_structure": "a calculated one from the Alexandria database"}, "values": {"anisotropy_constant_MJ_per_m3": -0.3, "anisotropy_energy_meV_per_magnetic_atom": -0.035, "easy_plane_at_right_angles_to": "c", "direction_is_clear_of_the_k_point_error": true, "orbital_moments_μB": {"spins along c": {"V": -0.021, "Cr": -0.005}, "spins along a": {"V": -0.024, "Cr": -0.005}}}, "ground_state": {"method": "r²SCAN", "program": "dft", "energy_above_hull_meV_per_atom": 102, "magnetic_order": "antiferromagnetic"}, "notes_on_the_results": {"notes": ["Spin–orbit coupling is added to the collinear state by second variation. In r²SCAN the spin moments within atomic spheres are V ±1.55, Cr ±1.50 μB. The magnetic atoms are taken to be those of V and Cr.", "The spins lie in the plane at right angles to c. Along c they cost 0.0347 meV per magnetic atom more, so K = −0.302 MJ/m³, to within about 0.029 from the k-points and how they are summed.", "In meV per magnetic atom, the energy along a less that along c is made of −0.0345 from spin–orbit coupling in second variation with smearing, +0.0067 from removing the smearing and −0.0069 from the dipolar fields between the atoms (without a sample's shape). Half the change in each element's spin–orbit energy is V −0.0278, Cr −0.0080, Al +0.0016. That splits what two elements cause together equally between them, and would add up to the first part if second order were exact.", "Orbital moments are means over a site's atoms, projected on orthogonalised (Löwdin) atomic orbitals, in second variation, and positive where parallel to the atom's spin.", "The dipolar part is summed over the spin density of the run without spin–orbit coupling. It leaves out each atom's field on itself, taking an atom to be all the points that lie nearest to it. With touching spheres as the atoms, it would be −0.0065 meV per magnetic atom, in place of −0.0069.", "In its projected form, r²SCAN sees the spin density only along the direction that is being tested, so a tilt of the spins away from that direction has no exchange field.", "The finest k-mesh has 3,456 points. The directions' energies are summed on it by tetrahedra, which have no smearing but converge more slowly with the k-mesh. The density, the spin and orbital moments and the elements' shares have a Gaussian smearing of 0.1 eV. The PAW data and the cutoff, of 528 eV, are the defaults of the DFT code."]}, "run_times": {"this_property": ["r²SCAN single point (8 atoms, 432 k-points, spin-polarised): 10 s on 4 vCPUs (Intel Xeon).", "NumPy and SciPy, dipolar sum over the spin density: 2 s on 4 vCPUs (Intel Xeon).", "r²SCAN single point with force-theorem magnetic anisotropy, continued from the converged state (8 atoms, 432 k-points, 3,456-point k-mesh for the non-self-consistent bands, spin-polarised): 1.8 min on 4 vCPUs (Intel Xeon).", "Together these used 7.9 vCPU-minutes."]}}